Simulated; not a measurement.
{"series": "Core levels of the products of the adsorption of EtSH on bare HfO₂", "what_changes": "its form and face", "about": "These values are gathered from the members' own records, and the series may have further members that aren't given here. A pair of members is compared in the methods that have both. The methods disagree on it if two put it in opposite orders, each by more than any stated margin, and it's otherwise too close to tell if one is within that margin. Signs are counted likewise. A percentage is null where the mean size is within the margin. Agreement between methods doesn't show that they're right.", "quantities": [{"quantity": "S 2p3/2 binding energy from the clean face's vacuum level, in eV", "methods_and_checks": ["Plane-wave PAW DFT in VASP 6.6.1, as the difference of total energies with and without a core hole, corrected on a surface for the hole's periodic images. Each functional takes the same structure, which r²SCAN+rVV10 in our DFT code relaxed, mostly from a learned potential's proposal. Each element's binding energies are tied to one measured line, so the functionals' agreement on their size shows little, and it's their changes between members that test them. The runs have a frozen core, and on our test molecules r²SCAN's 2p shifts of Al, Si, P and S were on average 6 to 7% larger than all-electron PySCF's, by up to 0.6 eV, and some metals' were off by as large a share or more. A small shift whose initial- and final-state parts nearly cancel can be off by a larger one. A member with unlike atoms of an element gives the sort that its note names. Unless the quantity names an element, that atom can be of another element from one member to the next, as the one that binds comes first. Outside metals each face has its own zero, its vacuum level, so a change of binding energy between faces includes that of their potentials, and spectra wouldn't show it as it stands. Members can differ in their site and coverage, and their own records have the known errors."], "members": [{"member": "bare monoclinic HfO₂(-111)", "note": "2p3/2 of S in C2H5S, bonded to C, and to Hf of the surface; its sort is unchecked against measurements", "r²SCAN": 166.48, "HSE06": 166.5, "PBEsol": 166.63}, {"member": "bare monoclinic HfO₂(001)", "note": "2p3/2 of S in C2H5S, bonded to C, and to 2 Hf of the surface; its sort is unchecked against measurements", "r²SCAN": 167.31, "HSE06": 167.37, "PBEsol": 167.44}, {"member": "bare amorphous HfO₂", "note": "2p3/2 of S in C2H5S, bonded to C, and to Hf of the surface; its sort is unchecked against measurements", "r²SCAN": 166.43, "HSE06": 166.45, "PBEsol": 166.57}], "agreement": {"margin": 0.1, "all methods": {"on_each_member's_sign": {"agree": 3, "disagree": 0}, "on_each_pair's_order": {"agree": 2, "disagree": 0, "too_close_to_tell": 1}}, "HSE06 against r²SCAN": {"on_each_member's_sign": {"agree": 3, "disagree": 0}, "on_each_pair's_order": {"agree": 2, "disagree": 0, "too_close_to_tell": 1}, "mean_difference": 0.0333, "mean_absolute_difference_as_percent_of_the_mean_size": 0.0, "mean_absolute_difference_in_changes_between_members_as_percent_of_their_mean_size": 4.5}, "PBEsol against r²SCAN": {"on_each_member's_sign": {"agree": 3, "disagree": 0}, "on_each_pair's_order": {"agree": 2, "disagree": 0, "too_close_to_tell": 1}, "mean_difference": 0.14, "mean_absolute_difference_as_percent_of_the_mean_size": 0.1, "mean_absolute_difference_in_changes_between_members_as_percent_of_their_mean_size": 2.3}}}, {"quantity": "shift from free EtSH's S bonded to H and C, in eV", "methods_and_checks": ["Plane-wave PAW DFT in VASP 6.6.1, as the difference of total energies with and without a core hole, corrected on a surface for the hole's periodic images. Each functional takes the same structure, which r²SCAN+rVV10 in our DFT code relaxed, mostly from a learned potential's proposal. Each element's binding energies are tied to one measured line, so the functionals' agreement on their size shows little, and it's their changes between members that test them. The runs have a frozen core, and on our test molecules r²SCAN's 2p shifts of Al, Si, P and S were on average 6 to 7% larger than all-electron PySCF's, by up to 0.6 eV, and some metals' were off by as large a share or more. A small shift whose initial- and final-state parts nearly cancel can be off by a larger one. A member with unlike atoms of an element gives the sort that its note names. Unless the quantity names an element, that atom can be of another element from one member to the next, as the one that binds comes first. Outside metals each face has its own zero, its vacuum level, so a change of binding energy between faces includes that of their potentials, and spectra wouldn't show it as it stands. Members can differ in their site and coverage, and their own records have the known errors."], "members": [{"member": "bare monoclinic HfO₂(-111)", "note": "2p3/2 of S in C2H5S, bonded to C, and to Hf of the surface; counted from free EtSH's S bonded to H and C; its sort is unchecked against measurements", "r²SCAN": -2.7, "HSE06": -2.7, "PBEsol": -2.59}, {"member": "bare monoclinic HfO₂(001)", "note": "2p3/2 of S in C2H5S, bonded to C, and to 2 Hf of the surface; counted from free EtSH's S bonded to H and C; its sort is unchecked against measurements", "r²SCAN": -1.87, "HSE06": -1.83, "PBEsol": -1.77}, {"member": "bare amorphous HfO₂", "note": "2p3/2 of S in C2H5S, bonded to C, and to Hf of the surface; counted from free EtSH's S bonded to H and C; its sort is unchecked against measurements", "r²SCAN": -2.74, "HSE06": -2.74, "PBEsol": -2.65}], "agreement": {"margin": 0.1, "all methods": {"on_each_member's_sign": {"agree": 3, "disagree": 0}, "on_each_pair's_order": {"agree": 2, "disagree": 0, "too_close_to_tell": 1}}, "HSE06 against r²SCAN": {"on_each_member's_sign": {"agree": 3, "disagree": 0}, "on_each_pair's_order": {"agree": 2, "disagree": 0, "too_close_to_tell": 1}, "mean_difference": 0.0133, "mean_absolute_difference_as_percent_of_the_mean_size": 0.5, "mean_absolute_difference_in_changes_between_members_as_percent_of_their_mean_size": 4.6}, "PBEsol against r²SCAN": {"on_each_member's_sign": {"agree": 3, "disagree": 0}, "on_each_pair's_order": {"agree": 2, "disagree": 0, "too_close_to_tell": 1}, "mean_difference": 0.1, "mean_absolute_difference_as_percent_of_the_mean_size": 4.1, "mean_absolute_difference_in_changes_between_members_as_percent_of_their_mean_size": 2.3}}}, {"quantity": "C 1s binding energy from the clean face's vacuum level, in eV", "methods_and_checks": ["Plane-wave PAW DFT in VASP 6.6.1, as the difference of total energies with and without a core hole, corrected on a surface for the hole's periodic images. Each functional takes the same structure, which r²SCAN+rVV10 in our DFT code relaxed, mostly from a learned potential's proposal. Each element's binding energies are tied to one measured line, so the functionals' agreement on their size shows little, and it's their changes between members that test them. The runs have a frozen core, and on our test molecules r²SCAN's 2p shifts of Al, Si, P and S were on average 6 to 7% larger than all-electron PySCF's, by up to 0.6 eV, and some metals' were off by as large a share or more. A small shift whose initial- and final-state parts nearly cancel can be off by a larger one. A member with unlike atoms of an element gives the sort that its note names. Unless the quantity names an element, that atom can be of another element from one member to the next, as the one that binds comes first. Outside metals each face has its own zero, its vacuum level, so a change of binding energy between faces includes that of their potentials, and spectra wouldn't show it as it stands. Members can differ in their site and coverage, and their own records have the known errors."], "members": [{"member": "bare monoclinic HfO₂(-111)", "note": "1s of C in C2H5S, bonded to 2 H, C and S; its sort is unchecked against measurements", "r²SCAN": 290.09, "HSE06": 290.11, "PBEsol": 290.11}, {"member": "bare monoclinic HfO₂(001)", "note": "1s of C in C2H5S, bonded to 2 H, C and S; its sort is unchecked against measurements", "r²SCAN": 290.4, "HSE06": 290.44, "PBEsol": 290.41}, {"member": "bare amorphous HfO₂", "note": "1s of C in C2H5S, bonded to 2 H, C and S; its sort is unchecked against measurements", "r²SCAN": 289.84, "HSE06": 289.86, "PBEsol": 289.87}], "agreement": {"margin": 0.1, "all methods": {"on_each_member's_sign": {"agree": 3, "disagree": 0}, "on_each_pair's_order": {"agree": 3, "disagree": 0}}, "HSE06 against r²SCAN": {"on_each_member's_sign": {"agree": 3, "disagree": 0}, "on_each_pair's_order": {"agree": 3, "disagree": 0}, "mean_difference": 0.0267, "mean_absolute_difference_as_percent_of_the_mean_size": 0.0, "mean_absolute_difference_in_changes_between_members_as_percent_of_their_mean_size": 3.6}, "PBEsol against r²SCAN": {"on_each_member's_sign": {"agree": 3, "disagree": 0}, "on_each_pair's_order": {"agree": 3, "disagree": 0}, "mean_difference": 0.02, "mean_absolute_difference_as_percent_of_the_mean_size": 0.0, "mean_absolute_difference_in_changes_between_members_as_percent_of_their_mean_size": 3.6}}}, {"quantity": "shift from free EtSH's C bonded to 2 H, C and S, in eV", "methods_and_checks": ["Plane-wave PAW DFT in VASP 6.6.1, as the difference of total energies with and without a core hole, corrected on a surface for the hole's periodic images. Each functional takes the same structure, which r²SCAN+rVV10 in our DFT code relaxed, mostly from a learned potential's proposal. Each element's binding energies are tied to one measured line, so the functionals' agreement on their size shows little, and it's their changes between members that test them. The runs have a frozen core, and on our test molecules r²SCAN's 2p shifts of Al, Si, P and S were on average 6 to 7% larger than all-electron PySCF's, by up to 0.6 eV, and some metals' were off by as large a share or more. A small shift whose initial- and final-state parts nearly cancel can be off by a larger one. A member with unlike atoms of an element gives the sort that its note names. Unless the quantity names an element, that atom can be of another element from one member to the next, as the one that binds comes first. Outside metals each face has its own zero, its vacuum level, so a change of binding energy between faces includes that of their potentials, and spectra wouldn't show it as it stands. Members can differ in their site and coverage, and their own records have the known errors."], "members": [{"member": "bare monoclinic HfO₂(-111)", "note": "1s of C in C2H5S, bonded to 2 H, C and S; counted from free EtSH's C bonded to 2 H, C and S; its sort is unchecked against measurements", "r²SCAN": -1.45, "HSE06": -1.44, "PBEsol": -1.47}, {"member": "bare monoclinic HfO₂(001)", "note": "1s of C in C2H5S, bonded to 2 H, C and S; counted from free EtSH's C bonded to 2 H, C and S; its sort is unchecked against measurements", "r²SCAN": -1.14, "HSE06": -1.11, "PBEsol": -1.18}, {"member": "bare amorphous HfO₂", "note": "1s of C in C2H5S, bonded to 2 H, C and S; counted from free EtSH's C bonded to 2 H, C and S; its sort is unchecked against measurements", "r²SCAN": -1.7, "HSE06": -1.69, "PBEsol": -1.71}], "agreement": {"margin": 0.1, "all methods": {"on_each_member's_sign": {"agree": 3, "disagree": 0}, "on_each_pair's_order": {"agree": 3, "disagree": 0}}, "HSE06 against r²SCAN": {"on_each_member's_sign": {"agree": 3, "disagree": 0}, "on_each_pair's_order": {"agree": 3, "disagree": 0}, "mean_difference": 0.0167, "mean_absolute_difference_as_percent_of_the_mean_size": 1.2, "mean_absolute_difference_in_changes_between_members_as_percent_of_their_mean_size": 3.6}, "PBEsol against r²SCAN": {"on_each_member's_sign": {"agree": 3, "disagree": 0}, "on_each_pair's_order": {"agree": 3, "disagree": 0}, "mean_difference": -0.0233, "mean_absolute_difference_as_percent_of_the_mean_size": 1.6, "mean_absolute_difference_in_changes_between_members_as_percent_of_their_mean_size": 5.4}}}, {"quantity": "shift from free EtSH's C bonded to 3 H and C, in eV", "methods_and_checks": ["Plane-wave PAW DFT in VASP 6.6.1, as the difference of total energies with and without a core hole, corrected on a surface for the hole's periodic images. Each functional takes the same structure, which r²SCAN+rVV10 in our DFT code relaxed, mostly from a learned potential's proposal. Each element's binding energies are tied to one measured line, so the functionals' agreement on their size shows little, and it's their changes between members that test them. The runs have a frozen core, and on our test molecules r²SCAN's 2p shifts of Al, Si, P and S were on average 6 to 7% larger than all-electron PySCF's, by up to 0.6 eV, and some metals' were off by as large a share or more. A small shift whose initial- and final-state parts nearly cancel can be off by a larger one. A member with unlike atoms of an element gives the sort that its note names. Unless the quantity names an element, that atom can be of another element from one member to the next, as the one that binds comes first. Outside metals each face has its own zero, its vacuum level, so a change of binding energy between faces includes that of their potentials, and spectra wouldn't show it as it stands. Members can differ in their site and coverage, and their own records have the known errors."], "members": [{"member": "bare monoclinic HfO₂(-111)", "note": "1s of C in C2H5S, bonded to 3 H and C; counted from free EtSH's C bonded to 3 H and C; its sort is unchecked against measurements", "r²SCAN": -1.03, "HSE06": -1.03, "PBEsol": -1.06}, {"member": "bare monoclinic HfO₂(001)", "note": "1s of C in C2H5S, bonded to 3 H and C; counted from free EtSH's C bonded to 3 H and C; its sort is unchecked against measurements", "r²SCAN": -0.72, "HSE06": -0.7, "PBEsol": -0.74}, {"member": "bare amorphous HfO₂", "note": "1s of C in C2H5S, bonded to 3 H and C; counted from free EtSH's C bonded to 3 H and C; its sort is unchecked against measurements", "r²SCAN": -1.17, "HSE06": -1.17, "PBEsol": -1.17}], "agreement": {"margin": 0.1, "all methods": {"on_each_member's_sign": {"agree": 3, "disagree": 0}, "on_each_pair's_order": {"agree": 3, "disagree": 0}}, "HSE06 against r²SCAN": {"on_each_member's_sign": {"agree": 3, "disagree": 0}, "on_each_pair's_order": {"agree": 3, "disagree": 0}, "mean_difference": 0.00667, "mean_absolute_difference_as_percent_of_the_mean_size": 0.7, "mean_absolute_difference_in_changes_between_members_as_percent_of_their_mean_size": 4.4}, "PBEsol against r²SCAN": {"on_each_member's_sign": {"agree": 3, "disagree": 0}, "on_each_pair's_order": {"agree": 3, "disagree": 0}, "mean_difference": -0.0167, "mean_absolute_difference_as_percent_of_the_mean_size": 1.7, "mean_absolute_difference_in_changes_between_members_as_percent_of_their_mean_size": 6.7}}}, {"quantity": "shift from the substrate's own line, of a surface atom that the species has changed, in eV", "methods_and_checks": ["Plane-wave PAW DFT in VASP 6.6.1, as the difference of total energies with and without a core hole, corrected on a surface for the hole's periodic images. Each functional takes the same structure, which r²SCAN+rVV10 in our DFT code relaxed, mostly from a learned potential's proposal. Each element's binding energies are tied to one measured line, so the functionals' agreement on their size shows little, and it's their changes between members that test them. The runs have a frozen core, and on our test molecules r²SCAN's 2p shifts of Al, Si, P and S were on average 6 to 7% larger than all-electron PySCF's, by up to 0.6 eV, and some metals' were off by as large a share or more. A small shift whose initial- and final-state parts nearly cancel can be off by a larger one. A member with unlike atoms of an element gives the sort that its note names. Unless the quantity names an element, that atom can be of another element from one member to the next, as the one that binds comes first. Outside metals each face has its own zero, its vacuum level, so a change of binding energy between faces includes that of their potentials, and spectra wouldn't show it as it stands. Members can differ in their site and coverage, and their own records have the known errors."], "members": [{"member": "bare monoclinic HfO₂(-111)", "note": "4f7/2 of surface Hf bonded to 6 O, and to S of the species; its sort is unchecked against measurements", "r²SCAN": -0.19, "HSE06": -0.18, "PBEsol": -0.17}, {"member": "bare monoclinic HfO₂(001)", "note": "4f7/2 of surface Hf bonded to 5 O, and to S of the species; its sort is unchecked against measurements", "r²SCAN": -0.18, "HSE06": -0.17, "PBEsol": -0.16}, {"member": "bare amorphous HfO₂", "note": "4f7/2 of surface Hf bonded to 5 O, and to S of the species; its sort is unchecked against measurements", "r²SCAN": -0.2, "HSE06": -0.2, "PBEsol": -0.19}], "agreement": {"margin": 0.1, "all methods": {"on_each_member's_sign": {"agree": 3, "disagree": 0}, "on_each_pair's_order": {"agree": 0, "disagree": 0, "too_close_to_tell": 3}}, "HSE06 against r²SCAN": {"on_each_member's_sign": {"agree": 3, "disagree": 0}, "on_each_pair's_order": {"agree": 0, "disagree": 0, "too_close_to_tell": 3}, "mean_difference": 0.00667, "mean_absolute_difference_as_percent_of_the_mean_size": 3.5, "mean_absolute_difference_in_changes_between_members_as_percent_of_their_mean_size": null}, "PBEsol against r²SCAN": {"on_each_member's_sign": {"agree": 3, "disagree": 0}, "on_each_pair's_order": {"agree": 0, "disagree": 0, "too_close_to_tell": 3}, "mean_difference": 0.0167, "mean_absolute_difference_as_percent_of_the_mean_size": 8.8, "mean_absolute_difference_in_changes_between_members_as_percent_of_their_mean_size": null}}}]}